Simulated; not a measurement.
{"formula": "K2Zn6O7", "space_group": "P4_2/mnm", "property": "elastic stiffness", "method": {"name": "r²SCAN, from the stresses under small strains with the atoms relaxed, at 0 K", "program": "dft", "known_error": "In our tests of r²SCAN on semiconductors and insulators without moments, the bulk modulus was typically 6% from the measured one (167 crystals), and the shear modulus 4%, mostly too high (57)."}, "notes": ["The remaining notes are on the crystal's structure and ground state.", "The gap of an oxide of Zn, Cd, In or tetravalent Sn in r²SCAN is often half the real one."], "caution": "Some of these results are doubtful; see the notes after them.", "structure": {"cell": {"a": 10.823, "c": 3.318}, "sites": [["K", "4f", 0.3579, 0.3579, 0], ["Zn", "4f", 0.1214, 0.1214, 0], ["Zn", "8i", 0.1521, 0.5869, 0], ["O", "2a", 0, 0, 0], ["O", "4g", 0.3075, 0.6925, 0], ["O", "8i", 0.0042, 0.6878, 0]], "relaxed_in": "r²SCAN", "starting_structure": "a measured one from the Crystallography Open Database"}, "values": {"bulk_modulus_GPa": null, "shear_modulus_GPa": null, "young_modulus_GPa": null, "poisson_ratio": null, "elastically_stable": null, "elastic_constants_GPa": null, "density_g_per_cm3": 4.98}, "ground_state": {"method": "r²SCAN", "program": "dft", "energy_above_hull_meV_per_atom": 6, "magnetic_order": "none"}, "notes_on_the_results": {"notes": ["A strain of about 1% moves atoms by up to 0.22 Å, too far for the stresses to be taken as linear in it, so there are no reliable elastic constants. The crystal is very soft along that motion, or unstable. Atoms of the site Zn1, counting that element's sites in the structure's order, move furthest, one of them roughly along [1−10], under the strain ε₂ = +1%, ε₅ = −1.5% (x along a and y in the plane of a and b).", "A linear fit to the stresses all the same gives, in GPa, C₁₁ = 128, C₁₂ = 90.9, C₁₃ = 75.1, C₃₃ = 157, C₄₄ = 35.2, C₆₆ = 43.9 (atoms relaxed under strains of about 1%, x along a and y in the plane of a and b). Hill's mean of those gives a bulk modulus of 99.4 GPa and a shear modulus of 32.8 GPa. These numbers may be far off, and don't count as results.", "The remaining notes are on the crystal's structure and ground state.", "The crystal's relaxation began in space group P4_2nm with 30 atoms in the primitive cell, and ended within 0.03 Å of the higher symmetry of space group P4_2/mnm."]}, "run_times": {"this_property": ["r²SCAN relaxation in a fixed cell for the elastic constants, 3 runs (30 atoms, 81 k-points): from 2.1 min (5 steps) to 5.9 min (7 steps) on 4 vCPUs, summing to 12 min.", "r²SCAN relaxation in a fixed cell for the elastic constants (30 atoms, 81 k-points, 6 steps): 56 s on 16 vCPUs (AMD EPYC).", "Together these used 62 vCPU-minutes."]}}